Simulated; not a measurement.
{"formula": "Ni2GeO4", "space_group": "Fd-3m", "property": "surface energy and band edges", "of": {"face": "(1 1 1)", "termination": "half a plane of Ni, with 4 O at 1.19 Å beneath it as cut"}, "method": {"name": "r²SCAN+U (U = 2.4 eV on Ni) on a slab, with HSE06 for the band edges that are marked so", "program": "dft", "known_error": "Magnets with a gap are untested, and on ten faces of other crystals ionisation energies were on average 0.8 eV too low in r²SCAN and 0.4 eV off in HSE06, and up to 1.7 and 1.1 too low. No slab in those tests had a U."}, "notes": ["The slab was started in the crystal's magnetic order, and no other was tried at the face.", "The band edges are the crystal's own, and leave out the face's states in the gap.", "The moments are sizes, for each element's outermost atoms, however deep those lie. Each is within a sphere whose radius is about 0.4 of its atom's shortest bond, so a change in that bond at the face changes the value by that alone.", "The cut leaves half of one plane on each side, and a face that ends in a whole plane can have very different values.", "The cut breaks 30.6 Ni–O (2.06 Å) bonds per nm², for the two new faces together.", "With a U, the d or f electrons at a face may have several states, and no other was sought.", "The slab is bare and stoichiometric. A learned potential (PET-OMat) chose its cut and starting positions, from which r²SCAN+U relaxed it, with its middle held. A reconstruction may have been missed.", "The remaining notes are on the crystal's structure and ground state.", "In our tests on oxides of divalent Mn or Ni, the gap in r²SCAN with a U was mostly too narrow, by up to 1.8 eV.", "r²SCAN+U can choose the wrong magnetic order, or give one to a crystal that really has none."], "caution": "The crystal's structure or ground state is in some doubt; see the notes after the results.", "values": {"surface_energy_J_per_m2": 2.13, "ionisation_energy_eV": 4.86, "electron_affinity_eV": 2.04, "ionisation_energy_hse06_eV": 5.44, "electron_affinity_hse06_eV": 1.54, "gap_at_face_eV": 1.49, "filled_surface_states_above_valence_top_eV": 0.3, "empty_surface_states_below_conduction_bottom_eV": 1.03, "tensile_surface_stress_averaged_over_directions_N_per_m": -1.0, "outer_atoms_move_out_from_slab_middle_A": {"Ni": -0.44}, "moment_within_spheres_of_topmost_atoms_μB": {"Ni": 1.53}, "their_moment_within_spheres_in_the_crystal_μB": {"Ni": 1.7}}, "structure": {"origin_choice": 2, "cell": {"a": 8.239}, "sites": [["Ni", "16c", 0, 0, 0], ["Ge", "8b", 0.375, 0.375, 0.375], ["O", "32e", 0.2503, 0.2503, 0.2503]], "relaxed_in": "r²SCAN+U (U = 2.4 eV on Ni)", "starting_structure": "a calculated one from the Materials Project", "slab": {"atoms": 140, "thickness_A": 23.8, "surface_cell": {"a": 5.83, "b": 10.09, "gamma": 90.0}}}, "ground_state": {"method": "r²SCAN+U", "program": "dft", "energy_above_hull_meV_per_atom": 0, "magnetic_order": "antiferromagnetic"}, "notes_on_the_results": {"notes": ["The remaining notes are on the crystal's structure and ground state.", "Learned potentials relaxed some other structures of this formula and put them higher, and DFT didn't calculate them, so one may still be lower."]}, "run_times": {"this_property": ["The learned potential PET-OMat, first guess at the structure, which DFT may not use (28 atoms): 11 s on 4 vCPUs (AMD EPYC).", "The learned potential PET-OMat, screening and relaxations of candidate slabs, 5 runs: from 8 s (at most 96 atoms) to 6.6 min (at most 189 atoms, 4 faces) on 16 vCPUs, summing to 16 min.", "r²SCAN+U single point, 11 runs (spin-polarised): from 37 s (28 atoms, 5×5×5 k-mesh) to 14 min (84 atoms, 16 k-points, cell with vacuum) on 16 vCPUs (AMD EPYC), summing to 64 min.", "r²SCAN+U single point, 3 runs (28 atoms, spin-polarised): from 49 s (48 k-points) to 85 s (40 k-points) on 4 vCPUs (AMD EPYC), summing to 3.5 min.", "r²SCAN+U single point, 6 runs (spin-polarised, cell with vacuum): from 6.3 min (140 atoms, 4 k-points) to 88 min (84 atoms, 100 k-points) on 32 vCPUs, summing to 4.5 h.", "r²SCAN+U relaxation in a fixed cell, 5 runs (spin-polarised, cell with vacuum): from 3.5 min (56 atoms, 9 k-points, 4 steps) to 37 min (84 atoms, 6 k-points, 8 steps) on 16 vCPUs, summing to 80 min.", "r²SCAN+U relaxation in a fixed cell, 3 runs (spin-polarised, cell with vacuum): from 22 min (140 atoms, 6 k-points, 4 steps) to 75 min (224 atoms, 4 k-points, 4 steps) on 32 vCPUs, summing to 2.1 h.", "r²SCAN+U single point with band energies, 3 runs (spin-polarised, cell with vacuum): from 11 min (84 atoms, 25 k-points, bands at 28 k-points) to 69 min (140 atoms, 8 k-points, bands at 22 k-points) on 32 vCPUs, summing to 92 min.", "r²SCAN+U single point with band energies (28 atoms, 32 k-points, bands at 1 k-point, spin-polarised): 40 s on 4 vCPUs (AMD EPYC).", "HSE06 single point, 3 runs (spin-polarised): from 4.2 min (28 atoms, 32 k-points) to 56 min (56 atoms, 9 k-points, cell with vacuum) on 16 vCPUs (AMD EPYC), summing to 96 min.", "HSE06 single point, 2 runs (spin-polarised, cell with vacuum): 72 min (84 atoms, 6 k-points) and 9.5 h (140 atoms, 4 k-points) on 32 vCPUs.", "r²SCAN+U single point, with its SCF unconverged (224 atoms, 4 k-points, spin-polarised, cell with vacuum): 89 min on 32 vCPUs (Intel Xeon).", "r²SCAN+U single point, out of memory, 2 runs (224 atoms, spin-polarised, cell with vacuum): 35 s (4 k-points) and 51 s (30 k-points) on 32 vCPUs.", "r²SCAN+U single point with band energies, out of memory (224 atoms, 4 k-points, bands at 14 k-points, spin-polarised, cell with vacuum): 34 min on 32 vCPUs (Intel Xeon).", "Together these used 738 vCPU-hours.", "These runs were for 5 cuts of its faces together."]}}